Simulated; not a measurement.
{"defect": "interstitial H", "place": "4.2 Å from the electrode's outer plane at interface 1, in the monoclinic HfO₂", "stack": "monoclinic HfO₂(010) between TiN(001) electrodes", "series": ["Interstitial H, in a stack of monoclinic HfO₂(010) between TiN(001) electrodes, by its depth"], "model": "The clean cell has 288 atoms and an area of 107 Å², with sides of 10.6 and 10.7 Å. It repeats the electrode and the oxide with no vacuum, so it's a shorted capacitor with two interfaces, whose outer planes of metal are 21.5 Å apart. The electrode is 5 atomic planes of rock-salt TiN(001). It's strained by +2.5% and −3.0% in the plane, to fit the oxide, which has r²SCAN's lattice. The oxide has its exact formula, with no further oxygen for the electrode. From interface 1 to 2, its planes of 8 cations have 12, 12, 16, 16, 16, 16, 13 and 11 O atoms before, between and after them. The electrode has drawn O outwards, so that the oxide's outer layers are rebuilt and have O vacancies of their own. The learned potential PET-MAD annealed its faces from 2200 K, with springs that kept the electrode whole and the layers from mixing. r²SCAN took the lowest of 3 such stacks, tried 14 local disturbances on it (none of the last round lowered it by over 0.06 eV), and relaxed its atoms and period. It is one model, and a real interface has many structures. ", "method": "Plane-wave PAW DFT, with waves that fade out about a cutoff of 510 eV and end at 561, a shifted 2×2×1 k-mesh and 0.2 eV of Gaussian smearing, extrapolated to none. The meta-GGA r²SCAN and the screened hybrid HSE06 each relaxed all the atoms, and the meta-GGA LAK is a single point on r²SCAN's structures. Each functional's last run had a search for lower electronic states, and a free spin unless a note says otherwise. A hybrid gives the oxide the widest gap of these, and is the least suited to the metal. The learned potential PET-MAD relaxed 25 starts at this site. r²SCAN relaxed 2 of the resulting forms, and then the lowest with its ions moved as for a higher and a lower charge. HSE06 began from r²SCAN's lowest, from any near rival of another charge, and with those moves if a level lay near the Fermi level. Before r²SCAN's lowest form was chosen, another learned potential relaxed 64 distortions of the best so far, which gave no new form to try. The lattice is the clean stack's. Every formation energy includes r²SCAN's step to a 4×4×1 mesh, which is +0.02 eV. The oxide's band edges are its bulk's in the same functional, lined up by the potential at its inner atoms. The cell is neutral, so any charge on the defect comes from the electrodes, whose Fermi level sets it. Every value is for this cell's 9.4 × 10¹³ defects per cm², with no correction to a lone defect. Inside the oxide that density favours smaller charges, lowers a positive defect's levels and raises a negative one's. No value has vibrations or temperature.", "known_errors": "Against 10 measured barriers for electrons, in stacks with stoichiometric interfaces, HSE06 was 1.34 eV off on average (42% of their size), mostly too low. That failed our check, as it did no better between like cases than predicting no change. Against 8 measured barriers for electrons, in stacks with oxidised interfaces, HSE06 was 0.80 eV off on average (25% of their size), mostly too low. That failed our check, as it did no better between like cases than predicting no change. A defect's shift of the barrier had the measured sign in 9 of 9 cases in HSE06, as a median over sites, though 7 of those medians were under 0.1 eV. No formation energy or size of a shift was checked. Where this model's barriers differ from a real gate's, a defect inside the oxide can take another charge there, and its energy differs by about its charge times that. In r²SCAN, doubling the cell's area (at one k-point) lowered the formation energies of charged defects inside the oxide by 0.07 to 0.21 eV in HfO₂ (four cases, averaging 3.5% of their mean size) and by 0.4 to 0.5 eV in SiO₂ (three, 23%). It moved two in amorphous Al₂O₃ by −0.1 and +0.7 eV, the second of which had rebuilt the small cell's glass, and two at an interface by up to 0.06 eV. A harder search, from other random starts, agreed within 0.02 eV in 22 of 23 sampled cases, and lowered one O vacancy in a glass by 1.4 eV (23%). Both used only PET-MAD. Further starts from another learned potential lowered 5 of 50 cases by over 0.1 eV, by a median of 0.4 eV (19%) and up to 4.8, and the method says whether this case had those. No search annealed, so a lower form can still be missed, above all in a glass.", "notes": ["In r²SCAN Hf131 has left its site, 2.3 Å from the electrode's outer plane at interface 1, for a place 2.6 Å away and 2.8 Å from the electrode's outer plane at interface 1. O148 also moved by over 1.7 Å. So the values are of the defect together with that rearrangement.", "The clean oxide has filled states of its own in its gap, 0.6 eV under the Fermi level in r²SCAN.", "Only places within 3 to 4 Å of one void were tried."], "conventions": "A formation energy exchanges atoms with H₂ molecules. Edges and peaks count from the Fermi level, and the near atoms' places from the defect, with z rising through the oxide from interface 1 to 2. The barrier runs from the Fermi level to the oxide's conduction edge, and HSE06's is for its own relaxed stack. The bands' shift fades towards a far electrode because the two are shorted. The barrier's shift follows that of the bands back to the nearer interface, and a positive one raises the electrode's effective work function. A peak is one in the density of Kohn–Sham states on the oxide's atoms near the defect, between −5 and +2.8 eV, and isn't a charge transition level. An orbital of both spins that lay wholly on those atoms would count as two states.", "shift_of_that_barrier_eV": {"HSE06": 0.3, "LAK": 0.3, "r²SCAN": 0.28}, "agreement_of_the_functionals": {"formation_energy": "the same sign in all, with a spread of 0.55 eV, or 25% of its mean size", "shift_of_the_barrier": "the same sign in all, with a spread of 0.02 eV, or 7% of its mean size"}, "relaxed_structure": {"HSE06": {"bonds_angstrom": {"H289": {"Hf155": 1.97, "Hf131": 2.01}}, "new_bonds_between_host_atoms_angstrom": {"N109–Hf131": 2.66, "O123–Hf131": 2.22, "O128–Hf131": 2.38, "Hf131–O151": 2.22, "O148–Hf159": 2.28}, "broken_bonds_angstrom": {"N99–Hf131": 3.97, "O121–Hf131": 4.9, "O127–Hf131": 4.51, "O148–Hf160": 3.95}, "largest_move_of_a_host_atom_angstrom": {"within 5 Å": 2.61, "beyond": 0.3}, "near_atoms_angstrom": {"H289": [0.0, 0.0, 0.0], "Hf155": [-1.11, 1.15, 1.16], "Hf131": [-1.08, -0.93, -1.43], "O151": [-2.43, -0.17, 0.16], "O139": [0.78, -1.34, -2.04], "O148": [-1.01, -2.37, 0.25], "O123": [-1.33, 1.21, -1.95], "O145": [0.06, 2.64, 0.26], "O163": [-1.16, -0.59, 2.38], "O152": [2.77, -0.47, 0.25], "O167": [0.2, 1.92, 2.68], "O141": [-2.5, 2.37, 0.15], "O175": [1.52, -0.64, 3.11], "Hf159": [-2.77, -1.69, 1.53], "Hf160": [2.59, -1.79, 1.76], "Hf135": [2.81, -1.67, -1.56], "O124": [3.08, 0.32, -2.21]}}, "r²SCAN": {"bonds_angstrom": {"H289": {"Hf155": 1.97, "Hf131": 2.01}}, "new_bonds_between_host_atoms_angstrom": {"N109–Hf131": 2.65, "O123–Hf131": 2.22, "O128–Hf131": 2.38, "Hf131–O151": 2.22, "O148–Hf159": 2.3}, "broken_bonds_angstrom": {"N99–Hf131": 3.98, "O121–Hf131": 4.89, "O127–Hf131": 4.5, "O148–Hf160": 3.92}, "largest_move_of_a_host_atom_angstrom": {"within 5 Å": 2.59, "beyond": 0.32}}}, "other_minima_without_the_electronic_search": {"r²SCAN": [{"eV_higher": 1.28, "bonded_to": "one O"}]}, "electrons": {"HSE06": {"oxide_edges_nearest_the_defect_in_the_clean_stack_eV": {"valence": -4.62}, "those_edges_as_the_layer_of_defects_shifts_them_eV": {"valence": -4.5, "conduction": 1.18}, "peaks_that_it_adds_in_that_gap": [{"eV": -4.01, "state": "filled", "states_on_the_near_atoms": 1.0, "mostly_on": ["H289", "O139", "O151", "O148"]}], "bader_electrons_gained_by_the_electrode": -0.43, "bader_charges": {"H289": -0.58, "Hf155": 2.71, "Hf131": 2.69}, "their_changes_from_the_clean_stack": {"Hf155": -0.04, "Hf131": 0.13}, "spin_on_the_near_atoms_muB": 0.0, "shift_of_the_oxide's_bands_eV_by_distance_from_that_interface": {"5 Å": 0.12, "9 Å": 0.2, "12 Å": 0.15, "14 Å": 0.09, "17 Å": 0.05}}, "LAK": {"oxide_edges_nearest_the_defect_in_the_clean_stack_eV": {"valence": -3.97}, "those_edges_as_the_layer_of_defects_shifts_them_eV": {"valence": -3.87, "conduction": 0.94}, "peaks_that_it_adds_in_that_gap": [{"eV": 0.55, "state": "empty", "states_on_the_near_atoms": 0.4, "mostly_on": ["Hf160", "O148", "Hf135", "O152"]}], "bader_electrons_gained_by_the_electrode": -0.43, "bader_charges": {"H289": -0.6, "Hf155": 2.72, "Hf131": 2.7}, "their_changes_from_the_clean_stack": {"Hf155": -0.03, "Hf131": 0.13}, "spin_on_the_near_atoms_muB": 0.0, "shift_of_the_oxide's_bands_eV_by_distance_from_that_interface": {"5 Å": 0.11, "9 Å": 0.2, "12 Å": 0.15, "14 Å": 0.1, "17 Å": 0.06}}, "r²SCAN": {"oxide_edges_nearest_the_defect_in_the_clean_stack_eV": {"valence": -3.81}, "those_edges_as_the_layer_of_defects_shifts_them_eV": {"valence": -3.72, "conduction": 0.87}, "peaks_that_it_adds_in_that_gap": [{"eV": -3.32, "state": "filled", "states_on_the_near_atoms": 1.0, "mostly_on": ["H289", "O139", "O151", "O148"]}], "bader_electrons_gained_by_the_electrode": -0.4, "bader_charges": {"H289": -0.57, "Hf155": 2.66, "Hf131": 2.65}, "their_changes_from_the_clean_stack": {"Hf155": -0.04, "Hf131": 0.13}, "spin_on_the_near_atoms_muB": 0.0, "shift_of_the_oxide's_bands_eV_by_distance_from_that_interface": {"5 Å": 0.09, "9 Å": 0.19, "12 Å": 0.14, "14 Å": 0.09, "17 Å": 0.06}}}, "run_times": ["search of the defect's forms with the learned potential PET-MAD (289 atoms): 579 s on 16 vCPUs (AMD EPYC).", "relaxation with r²SCAN, 2 runs (288 atoms): 193 to 1,348 s each on 16 vCPUs (AMD EPYC, Intel Xeon 6975P-C).", "single point with r²SCAN, 4 runs (288 to 289 atoms): 371 to 2,713 s each on 32 vCPUs (AMD EPYC, AMD EPYC 9755).", "relaxation with r²SCAN, 4 runs (289 atoms): 1,025 to 1,771 s each on 32 vCPUs (AMD EPYC 9755, Intel Xeon).", "relaxations with a learned potential, and not DFT (289 atoms): 15 s on one shared H100.", "single point with HSE06, 2 runs (288 atoms): 215 to 234 s each on one H200.", "relaxation with HSE06 (288 atoms): 38 s on one H200.", "relaxation with HSE06 (289 atoms): 1,311 s on 60 vCPUs (AMD EPYC).", "single point with HSE06 (289 atoms): 266 s on one H100.", "relaxation with HSE06 (288 atoms): 81 s on one H100.", "single point with LAK, 2 runs (288 to 289 atoms): 1,003 to 2,531 s each on 32 vCPUs (AMD EPYC 9755, Intel Xeon)."]}